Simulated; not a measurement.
{"formula": "ScTe3", "space_group": "Cmcm", "property": "one free layer's structure and bands, and the energy to peel it off the crystal", "method": {"name": "r²SCAN+rVV10", "program": "dft", "known_error": "In our tests its exfoliation energies lay within the wide scatter of measurements for three crystals and 35% under the one measurement for a fourth, and of gapless layers only graphene has been compared, whose work function it put 0.3 eV too low."}, "notes": ["The layer's values leave out spin–orbit coupling.", "The shortest contact between the crystal's layers is Te–Te.", "The layer was relaxed with about 14 Å of vacuum between its images, keeping its symmetry, and wasn't tested for distortions or unstable vibrations. Its cell is converged to about 0.3% by its stress, with any steps made between relaxations in fixed cells.", "The space group and the ground state are the bulk crystal's, as are the sizes of the errors in the later notes, though their warnings about the method hold for the layer too."], "values": {"exfoliation_energy_meV_per_Å2": 24.3, "exfoliation_energy_meV_per_atom": 55, "layer_band_gap_eV": 0.0, "layer_states_at_fermi_level_per_eV_per_atom": 0.23, "layer_work_function_eV": 4.78, "layer_magnetic_order": "none", "layer_thickness_between_outermost_nuclei_Å": 8.67, "layer_strain_when_freed_percent": 0.0, "layer_spacing_in_the_crystal_Å": 12.42, "shortest_contact_between_layers_Å": 4.28}, "structure": {"free_layer": {"layer_group_in_its_standard_setting": "pmmn", "cell": {"a": 4.174, "b": 4.322, "gamma": 90.0}, "columns": ["element", "x", "y", "height_Å"], "atoms": [["Sc", 0.75, 0.75, -1.951], ["Sc", 0.25, 0.25, 1.951], ["Te", 0.75, 0.25, -4.337], ["Te", 0.25, 0.75, -4.333], ["Te", 0.25, 0.25, -1.056], ["Te", 0.75, 0.75, 1.056], ["Te", 0.75, 0.25, 4.333], ["Te", 0.25, 0.75, 4.337]], "relaxed_in": "r²SCAN+rVV10"}, "bulk_crystal": {"cell": {"a": 4.174, "b": 24.831, "c": 4.322}, "sites": [["Sc", "4c", 0, 0.1715, 0.25], ["Te", "4c", 0, 0.2925, 0.25], ["Te", "4c", 0, 0.5753, 0.25], ["Te", "4c", 0, 0.9247, 0.25]], "relaxed_in": "r²SCAN+rVV10", "starting_structure": "a guess, made by putting other elements into another crystal's structure, and relaxing or resizing it with learned potentials"}}, "ground_state": {"method": "r²SCAN+rVV10", "program": "dft", "energy_above_hull_meV_per_atom": 89, "magnetic_order": "none"}, "run_times": {"this_property": ["r²SCAN+rVV10 single point, 7 runs (8 atoms): from 16 s (169 k-points, spin-polarised, cell with vacuum) to 31 s (1,014 k-points) on 16 vCPUs (AMD EPYC), summing to 2.5 min.", "r²SCAN+rVV10 single point, 2 runs (8 atoms, 169 k-points, cell with vacuum): 20 to 24 s each on 4 vCPUs (AMD EPYC).", "r²SCAN+rVV10 relaxation in a fixed cell, 3 runs (8 atoms, 169 k-points, cell with vacuum, 3 steps): 14 to 15 s each on 16 vCPUs (AMD EPYC), summing to 43 s.", "r²SCAN+rVV10 single point with band energies (8 atoms, 169 k-points, bands at 129 k-points, cell with vacuum): 21 s on 16 vCPUs (Intel Xeon).", "Together these used 61 vCPU-minutes."]}}